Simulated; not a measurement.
{"formula": "RbLuO2", "space_group": "R-3m", "property": "point defect", "of": {"defect": "O vacancy"}, "method": {"name": "DD-RSH-CAM supercell at one k-point, with the atoms held where r²SCAN left them after a search in PBEsol, and corrected for its size", "program": "VASP 6.6.1, with our DFT code for the band gap and the permittivities, and pydefect 0.10.1 for the correction", "known_error": "Seven anion vacancies' levels were 0.2 eV from measured ones on average."}, "notes": ["Charges from +2 to 0 were calculated, in a supercell of 48 atoms whose images lie 9.6 Å apart. There, at one mean-value k-point, away from Γ, VASP relaxed five defect structures with PBEsol, and then, with r²SCAN, the best at each charge that the defect held. A relaxation stops, often at its first step in the second functional, once it is predicted to gain under 4 meV more in the first or 8 meV in the second, and that gain is counted. One that runs out of steps may have up to 50 meV left. The size correction (after Kumagai and Oba) uses a static permittivity of 9.8 to 16.7 by axis.", "In our tests on nine oxides of Zn, Cd or main-group metals, DD-RSH-CAM's gap was always wider than the measured one, by 0.7 eV on average. So this gap may be too wide, and levels may lie nearer one edge or both than is given.", "The remaining notes are on the crystal's structure and ground state.", "The gap in r²SCAN is typically 20 to 30% too narrow, by our tests."], "caution": "Some of these results are doubtful; see the notes after them.", "structure": {"cell": {"a": 3.4, "c": 19.464}, "sites": [["Rb", "3a", 0, 0, 0], ["Lu", "3b", 0, 0, 0.5], ["O", "6c", 0, 0, 0.2246]], "relaxed_in": "r²SCAN", "starting_structure": "a measured one from the Crystallography Open Database"}, "values": {"host_band_gap_eV": 6.71, "stable_charges": [2, 1, 0], "further_charges_may_be_stable": true, "transition_levels": [{"charges": "+2/+1", "above_valence_band_eV": 3.52, "below_conduction_band_eV": 3.19}, {"charges": "+1/0", "above_valence_band_eV": 4.99, "below_conduction_band_eV": 1.71}]}, "ground_state": {"method": "r²SCAN", "program": "our DFT code", "energy_above_hull_meV_per_atom": 0, "magnetic_order": "none"}, "notes_on_the_results": {"notes": ["VASP then ran DD-RSH-CAM on three of the defect's structures and on the perfect cell, with the atoms held. Those are the states that were stable in r²SCAN or might become so, and the hybrid hasn't tested any other charge. The valence-band top is the perfect cell's highest level, moved by r²SCAN's step from its k-point to the true top, and the gap of 6.7 eV is DD-RSH-CAM's by our DFT code. DD-RSH-CAM's share of exact exchange falls from 100% at short range to 28% at long range, which is the inverse of the crystal's electronic permittivity, and is half way between at 0.3 Å.", "As the Fermi level rises through the gap, the defect's charge goes from +2 to +1, then 0. (+2/+1) lies 3.52 eV above the valence-band top and 3.19 eV below the conduction-band bottom. (+1/0) lies 4.99 eV above the valence-band top and 1.71 eV below the conduction-band bottom. No negative state was found to be stable in the gap.", "Counting from the valence-band top, the study from r²SCAN's energies, in HSE06's gap of 5.0 eV, has (+2/+1) at 2.50 eV; (+1/0) at 3.94 eV. That puts (+2/+1) 2.52 eV and (+1/0) 1.08 eV below HSE06's conduction-band bottom.", "At a charge of +2, its 3 nearest Lu (at first 2.26 Å away) move about 0.25 Å outwards. At a charge of +1, with one unpaired electron and 75% of the atoms' spin on three Rb and three Lu, its 3 nearest Lu (at first 2.26 Å away) move about 0.1 Å outwards. At a charge of 0, its 3 nearest Lu (at first 2.26 Å away) move about 0.05 Å outwards.", "No run was made at a negative charge, since the search stops where PBEsol shows no level of the defect's own for more electrons, so such a state isn't ruled out.", "Another form of this crystal is 2 meV per atom lower, so this one may be unstable to a distortion that this supercell can't hold."]}, "run_times": {"this_property": ["Our DFT code, r²SCAN DFPT permittivity and Born charges with their ground state (4 atoms, 196 k-points, further k-points of its own for the field's response): 10 s on 4 vCPUs (AMD EPYC).", "Our DFT code, RPA@r²SCAN dielectric matrix at one q-point with its ground state (4 atoms, 16 k-points, 583 empty bands, 150 eV screening cutoff): 5 s on 4 vCPUs (Intel Xeon).", "Our DFT code, DD-RSH-CAM single point (4 atoms, 100 k-points): 15 s on 16 vCPUs (Intel Xeon).", "Our DFT code, DD-RSH-CAM's screened stand-in single point with band energies (4 atoms, 100 k-points, bands at 1 k-point): 11 s on 16 vCPUs (AMD EPYC).", "Our DFT code, r²SCAN single point (4 atoms, 196 k-points): 6 s on 4 vCPUs (Intel Xeon).", "Our DFT code, HSE06 single point with band energies (4 atoms, 100 k-points, bands at 1 k-point): 11 s on 16 vCPUs (Intel Xeon).", "Our DFT code, r²SCAN single point with band energies (4 atoms, 432 k-points, bands at 4 k-points): 5 s on 4 vCPUs (Intel Xeon).", "Our DFT code, r²SCAN DFPT Γ-point phonons, permittivity and Born charges with their ground state (4 atoms, 196 k-points, further k-points of its own for the field's response): 21 s on 4 vCPUs (AMD EPYC).", "pydefect, finite-size charge corrections, 7 runs: 2 to 3 s each on 4 vCPUs, summing to 16 s.", "Its runs, timed or not, include those on the perfect crystal, and the semilocal search for the defect's structures."]}}